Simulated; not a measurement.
{"material": "amorphous SiO₂/largely crystalline HfO₂ with an oxide layer of Bi, at 10.9×10¹⁴ cations/cm²", "family": "thinner and thicker dipole layers between amorphous silica and largely crystalline hafnia", "design": {"dopant": "Bi", "codopant": null, "share": 50, "cations": 12}, "added_cations_1e14_per_cm2": {"Bi": 10.88}, "method": "Learned potentials made this structure. NEP89 quenched the two films, and PET-MAD relaxed them, and then, with every mass set to 25 u, melted the middle of the stack at 5000 K, held it at 3200 K for 4.5 ps, cooled it to 1400 K in 9 ps and then to 100 K, and relaxed it. r²SCAN at 500 eV (PAW, Γ point, dipole correction) then relaxed it for up to 12 steps, towards 0.12 eV/Å. Atoms tagged 0 stayed where the potentials put them, and those tagged 2 moved as one body. The undoped stacks' and crystalline oxides' values were calculated beforehand in the DFT code, with the same PAW files. A threshold shift is the vacuum step of a blank, which is the same stack with a layer of HfO₂, less this stack's. The blank's layer has as many cations as this one. What HSE06 adds to the blank is taken from a blank with eight. No cell was tested for whether bonds still join the silica to the hafnia.", "check_against_measurements": "At this dose the method failed its check. With La, Al and Y, mean shifts from the blank were 0.37 V off, where predicting no shift gives 0.29, though the three came out in the measured order. From the stack with no layer, which wasn't the check's zero, they were 0.20 V off. The measured values were interpolated or scaled from other doses, and the other elements and quantities are unchecked at this one. No measured shift was compared for Bi.", "limits": "There is no silicon channel, gate metal or fixed charge, and the layer was put at the interface by hand. The potentials have no explicit long-range electrostatics. PET-MAD's energies favour large dipoles more than r²SCAN's do, so it probably exaggerates differences between layers. The slab's free faces can set its gap. The melt's height is fixed by an assumed volume for each oxide, which the added thickness mostly repeats.", "note": "This is one small glass. Its step scatters from glass to glass by 0.6 to 1.2 V, depending on the layer, so only the mean of many is a prediction. A state's shares are as the DFT code divides it among the atoms, and another division would give other shares.", "zero_of_the_shifts": "The blank only adds HfO₂ to HfO₂, which should shift nothing, yet its vacuum step lies 0.41 ± 0.05 V from that of the stack with no layer, for an unknown cause. So the zero of these shifts is unsure by about that much, and those from the blank were mostly more negative than the measured ones.", "threshold_shift_of_all_cells_V": {"mean": -0.987, "standard_error": 0.062, "cells": 127, "mean_from_the_stack_with_no_layer": -0.577}, "r2SCAN": {"vacuum_step_hafnia_less_silica_eV": -0.352, "slab_gap_eV": 2.909, "highest_filled_state_shares": {"O": 0.95, "Si": 0.0, "Hf": 0.04, "Bi": 0.0}, "lowest_empty_state_shares": {"O": 0.41, "Si": 0.0, "Hf": 0.02, "Bi": 0.56}, "threshold_shift_V": -0.905, "largest_force_left_eV_per_angstrom": 0.117, "dopants": {"Bi": {"effective_coordination_number": 3.27, "oxygen_bond_angstrom": 2.151, "share_of_its_oxygens_on_Si": 0.25, "share_of_its_oxygens_on_Hf": 0.66}}, "Si_O_Si_bridges": 45, "oxygens_on_one_Si": 6, "O_O_bonds": 0}, "HSE06_on_that_structure": {"vacuum_step_hafnia_less_silica_eV": -0.375, "slab_gap_eV": 3.837}, "structure_from_the_learned_potentials": {"cell_angstrom": [10.5, 10.5, 31.0], "elements": "O Si Si O O Si Si O O Si O O Si O O O O O Si O O O O O O O O O Si O O Si O O O Si Si O O O Si O O O Si O O Si O O Si Si Si O Si O O O O Si O O Si Si Si O Si Si O O O O Hf Hf O Hf Hf O O O Hf Hf O O O O O O O O O O Hf O O O Hf Hf Hf O O O O O O Hf O Hf O O O O O O O O O Hf Hf Hf O O O Hf O O O Hf O O Hf Hf Hf O O Hf O O Hf O O Hf O Hf O Bi Bi Bi O O O O Bi O O Bi O O O Bi O O Bi Bi O Bi O Bi O O Bi Bi O O", "tags": "100010111110100100110000101010101110111100001000010111000110101000100110121112112212122212122221121221112221121211222221211111121211212222111122111111111111111111111111111111", "positions_angstrom": [[10.22, 0.063, 9.834], [2.773, 7.508, 5.978], [5.548, 6.995, 6.782], [3.584, 1.217, 7.723], [2.27, 2.882, 12.753], [3.217, 6.475, 8.489], [10.3, 4.952, 10.49], [2.346, 4.159, 15.022], [4.051, 10.281, 10.0], [4.49, 9.893, 11.524], [8.264, 2.526, 9.132], [2.497, 7.604, 7.578], [1.774, 2.792, 14.369], [8.548, 8.969, 5.82], [0.393, 4.509, 6.557], [0.114, 9.062, 12.022], [6.854, 7.806, 7.294], [10.115, 5.268, 8.92], [3.744, 1.238, 9.343], [5.996, 10.4, 11.905], [9.142, 8.653, 8.391], [6.147, 5.694, 6.021], [2.276, 0.732, 5.591], [8.913, 0.657, 7.357], [0.94, 3.839, 10.751], [10.33, 0.14, 5.213], [0.44, 1.354, 11.866], [8.212, 4.478, 7.264], [10.138, 0.008, 11.464], [4.796, 1.503, 5.441], [8.962, 4.256, 11.095], [2.027, 4.667, 6.511], [3.08, 6.772, 10.056], [5.318, 5.417, 15.687], [5.062, 2.136, 9.683], [0.05, 9.358, 8.811], [5.216, 3.752, 9.403], [2.339, 1.423, 15.035], [4.586, 8.278, 11.637], [3.534, 0.08, 12.626], [6.69, 4.342, 6.721], [7.545, 0.778, 5.097], [4.416, 7.71, 5.826], [2.776, 3.269, 6.101], [7.288, 0.571, 11.255], [5.593, 3.934, 7.864], [2.401, 5.958, 5.543], [9.656, 5.201, 7.372], [9.346, 6.672, 6.761], [7.291, 2.181, 11.534], [8.824, 0.057, 5.825], [1.529, 2.45, 11.343], [0.789, 7.794, 11.263], [0.887, 8.281, 9.711], [1.202, 10.078, 5.918], [2.55, 5.073, 7.999], [4.798, 6.534, 8.143], [0.012, 6.356, 11.282], [2.466, 1.826, 10.177], [6.364, 1.635, 5.854], [6.546, 4.255, 10.248], [6.475, 1.238, 7.436], [7.83, 3.303, 10.496], [3.366, 1.736, 6.208], [7.773, 1.135, 8.42], [0.888, 9.844, 7.509], [3.526, 7.046, 11.586], [8.456, 7.984, 7.086], [6.737, 3.186, 5.609], [4.019, 4.407, 10.179], [7.348, 0.198, 9.669], [1.851, 8.677, 5.325], [4.465, 3.142, 21.807], [4.595, 2.197, 25.477], [5.527, 7.79, 21.438], [8.032, 4.16, 21.593], [2.285, 9.465, 18.47], [2.844, 1.049, 25.901], [0.049, 5.242, 17.168], [7.564, 2.34, 21.13], [2.842, 10.115, 24.374], [6.348, 10.113, 24.372], [8.236, 3.87, 16.057], [4.595, 3.45, 23.895], [1.902, 0.771, 19.4], [6.347, 8.74, 25.842], [9.845, 8.74, 25.854], [8.106, 8.702, 23.891], [0.138, 2.761, 14.572], [2.843, 6.302, 25.903], [10.497, 2.293, 21.021], [4.595, 0.726, 24.086], [9.842, 4.86, 24.378], [8.094, 5.978, 24.083], [6.346, 1.048, 25.9], [7.549, 6.098, 20.698], [6.34, 3.319, 15.439], [4.594, 7.448, 25.474], [1.24, 4.044, 21.64], [1.087, 8.702, 23.891], [8.097, 3.452, 23.894], [6.612, 9.876, 22.235], [8.277, 6.675, 15.157], [5.021, 1.24, 21.395], [1.094, 0.729, 24.085], [2.841, 4.861, 24.381], [4.593, 5.975, 24.088], [1.085, 5.991, 18.813], [6.171, 4.471, 22.292], [6.346, 3.49, 25.848], [3.596, 8.787, 19.959], [8.097, 0.729, 24.082], [4.854, 2.515, 14.219], [0.774, 9.109, 20.115], [1.094, 3.451, 23.898], [2.84, 8.741, 25.842], [6.345, 6.3, 25.901], [8.097, 2.196, 25.476], [6.345, 4.862, 24.377], [7.601, 7.882, 21.869], [4.596, 8.7, 23.891], [1.398, 6.389, 20.849], [9.509, 7.347, 22.125], [7.304, 0.51, 20.636], [2.216, 7.42, 18.061], [9.816, 7.085, 18.986], [2.499, 2.314, 21.733], [8.096, 7.448, 25.473], [8.078, 8.963, 20.318], [9.84, 3.488, 25.852], [1.265, 0.705, 21.306], [9.556, 9.223, 18.914], [1.091, 7.449, 25.475], [3.02, 4.709, 22.285], [9.842, 6.296, 25.903], [9.845, 10.11, 24.376], [9.844, 1.045, 25.903], [1.092, 5.976, 24.087], [4.606, 9.733, 21.455], [4.636, 3.864, 19.948], [9.458, 10.084, 14.694], [0.71, 8.071, 21.875], [2.844, 3.491, 25.853], [1.094, 2.195, 25.48], [8.617, 0.057, 11.976], [4.404, 6.736, 19.983], [4.78, 3.878, 12.316], [6.406, 6.536, 14.204], [1.275, 4.07, 19.591], [6.605, 4.555, 13.568], [2.725, 9.967, 22.221], [5.689, 7.391, 18.404], [9.776, 4.958, 15.233], [2.108, 7.571, 12.182], [8.45, 8.803, 17.248], [9.914, 8.424, 15.782], [7.264, 1.55, 15.097], [10.263, 10.067, 22.235], [8.804, 4.148, 19.566], [5.83, 9.351, 17.654], [8.853, 0.635, 19.226], [0.488, 9.604, 17.434], [3.222, 5.851, 15.969], [4.18, 0.578, 14.602], [3.79, 9.88, 17.233], [10.172, 2.615, 18.968], [5.793, 10.325, 19.512], [8.053, 5.939, 18.621], [5.396, 2.931, 17.102], [4.14, 5.92, 12.583], [9.2, 1.347, 15.752], [3.703, 2.954, 18.342], [9.883, 4.643, 22.283], [3.049, 4.956, 17.808]]}, "structure_after_r2SCAN": {"cell_angstrom": [10.5, 10.5, 31.0], "elements": "O Si Si O O Si Si O O Si O O Si O O O O O Si O O O O O O O O O Si O O Si O O O Si Si O O O Si O O O Si O O Si O O Si Si Si O Si O O O O Si O O Si Si Si O Si Si O O O O Hf Hf O Hf Hf O O O Hf Hf O O O O O O O O O O Hf O O O Hf Hf Hf O O O O O O Hf O Hf O O O O O O O O O Hf Hf Hf O O O Hf O O O Hf O O Hf Hf Hf O O Hf O O Hf O O Hf O Hf O Bi Bi Bi O O O O Bi O O Bi O O O Bi O O Bi Bi O Bi O Bi O O Bi Bi O O", "tags": "100010111110100100110000101010101110111100001000010111000110101000100110121112112212122212122221121221112221121211222221211111121211212222111122111111111111111111111111111111", "positions_angstrom": [[10.23, 0.059, 9.84], [2.773, 7.508, 5.978], [5.548, 6.995, 6.782], [3.584, 1.217, 7.723], [2.391, 2.896, 12.662], [3.217, 6.475, 8.489], [10.302, 4.947, 10.487], [2.508, 4.41, 14.787], [4.056, 10.306, 9.983], [4.464, 9.945, 11.521], [8.273, 2.524, 9.122], [2.497, 7.604, 7.578], [1.956, 2.974, 14.287], [8.548, 8.969, 5.82], [0.393, 4.509, 6.557], [0.09, 9.054, 12.009], [6.854, 7.806, 7.294], [10.115, 5.268, 8.92], [3.743, 1.26, 9.336], [5.978, 10.436, 11.904], [9.142, 8.653, 8.391], [6.147, 5.694, 6.021], [2.276, 0.732, 5.591], [8.913, 0.657, 7.357], [0.945, 3.849, 10.751], [10.33, 0.14, 5.213], [0.464, 1.368, 11.856], [8.212, 4.478, 7.264], [10.14, 0.025, 11.479], [4.796, 1.503, 5.441], [8.967, 4.253, 11.084], [2.027, 4.667, 6.511], [3.065, 6.819, 10.045], [5.543, 5.686, 15.414], [5.04, 2.174, 9.695], [0.05, 9.358, 8.811], [5.211, 3.784, 9.397], [2.554, 1.681, 15.066], [4.563, 8.331, 11.621], [3.509, 0.132, 12.61], [6.69, 4.342, 6.721], [7.545, 0.778, 5.097], [4.416, 7.71, 5.826], [2.776, 3.269, 6.101], [7.276, 0.587, 11.243], [5.593, 3.934, 7.864], [2.401, 5.958, 5.543], [9.656, 5.201, 7.372], [9.346, 6.672, 6.761], [7.283, 2.195, 11.513], [8.824, 0.057, 5.825], [1.555, 2.457, 11.319], [0.774, 7.794, 11.248], [0.882, 8.271, 9.698], [1.202, 10.078, 5.918], [2.55, 5.073, 7.999], [4.798, 6.534, 8.143], [0.0, 6.355, 11.279], [2.438, 1.84, 10.113], [6.364, 1.635, 5.854], [6.564, 4.276, 10.206], [6.475, 1.238, 7.436], [7.829, 3.313, 10.48], [3.366, 1.736, 6.208], [7.773, 1.135, 8.42], [0.888, 9.844, 7.509], [3.516, 7.097, 11.569], [8.456, 7.984, 7.086], [6.737, 3.186, 5.609], [4.025, 4.492, 10.126], [7.332, 0.201, 9.659], [1.851, 8.677, 5.325], [4.863, 3.418, 21.417], [4.984, 2.498, 25.067], [5.892, 8.076, 21.046], [8.418, 4.482, 21.209], [2.62, 9.732, 18.068], [3.233, 1.349, 25.491], [0.247, 5.518, 16.866], [8.021, 2.647, 20.758], [3.231, 10.415, 23.964], [6.736, 10.414, 23.962], [8.476, 4.123, 15.806], [4.984, 3.751, 23.486], [2.363, 1.048, 18.999], [6.736, 9.041, 25.432], [10.234, 9.04, 25.444], [8.495, 9.003, 23.481], [0.326, 2.956, 14.47], [3.232, 6.602, 25.493], [10.896, 2.563, 20.62], [4.984, 1.026, 23.676], [10.231, 5.16, 23.968], [8.483, 6.278, 23.673], [6.735, 1.349, 25.49], [7.914, 6.42, 20.306], [6.593, 3.538, 15.229], [4.983, 7.748, 25.064], [1.628, 4.304, 21.262], [1.476, 9.002, 23.481], [8.486, 3.753, 23.484], [6.97, 10.167, 21.831], [8.502, 6.893, 14.865], [5.491, 1.526, 20.939], [1.483, 1.029, 23.675], [3.23, 5.162, 23.971], [4.982, 6.276, 23.678], [1.403, 6.304, 18.431], [6.54, 4.754, 21.869], [6.735, 3.79, 25.438], [3.926, 8.995, 19.536], [8.486, 1.029, 23.672], [4.988, 2.742, 14.153], [1.127, 9.46, 19.703], [1.482, 3.751, 23.488], [3.229, 9.041, 25.432], [6.734, 6.6, 25.491], [8.486, 2.496, 25.066], [6.734, 5.162, 23.968], [7.982, 8.196, 21.476], [4.985, 9.001, 23.481], [1.802, 6.752, 20.402], [9.897, 7.659, 21.713], [7.585, 0.854, 20.244], [2.453, 7.725, 17.524], [10.147, 7.439, 18.602], [2.91, 2.591, 21.333], [8.485, 7.748, 25.064], [8.426, 9.32, 19.946], [10.229, 3.788, 25.442], [1.668, 0.992, 20.893], [9.885, 9.575, 18.566], [1.48, 7.749, 25.065], [3.404, 5.01, 21.868], [10.23, 6.597, 25.493], [10.234, 10.41, 23.966], [10.233, 1.345, 25.493], [1.481, 6.277, 23.677], [4.979, 9.983, 21.007], [4.922, 4.163, 19.574], [9.812, 10.414, 14.396], [1.09, 8.392, 21.478], [3.233, 3.791, 25.443], [1.483, 2.495, 25.07], [8.605, 0.059, 11.943], [4.77, 6.95, 19.646], [4.843, 3.995, 12.285], [6.66, 6.723, 13.903], [1.6, 4.379, 19.21], [6.767, 4.711, 13.321], [3.121, 10.251, 21.8], [6.041, 7.586, 18.038], [10.008, 5.19, 14.934], [2.089, 7.583, 12.177], [8.757, 9.159, 16.898], [10.246, 8.736, 15.458], [7.456, 1.753, 14.884], [10.662, 10.36, 21.822], [9.15, 4.461, 19.19], [6.191, 9.524, 17.268], [9.134, 0.981, 18.782], [0.806, 9.944, 17.038], [3.449, 6.166, 15.613], [4.343, 0.757, 14.532], [4.12, 10.111, 16.793], [10.481, 2.939, 18.589], [6.109, 10.529, 19.093], [8.408, 6.248, 18.214], [5.713, 3.195, 16.915], [4.151, 6.003, 12.575], [9.39, 1.564, 15.582], [3.93, 3.268, 18.003], [10.284, 4.949, 21.867], [3.309, 5.302, 17.469]]}, "run_times": ["melt and quench of 2 cells with the learned potential PET-MAD, 64 runs (174 atoms): 2,103 to 5,799 s each on 4 vCPUs (AMD EPYC, Intel Xeon).", "r²SCAN relaxation, 127 runs (174 atoms): 125 to 728 s each on 16 vCPUs (AMD EPYC, Intel Xeon).", "HSE06 single point, 4 runs (174 atoms): 515 to 901 s each on 16 vCPUs (AMD EPYC)."]}